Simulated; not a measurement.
{"material": "AlN with Sc on 25% of the cation sites, with the dopants confined to every second basal plane, stress-free", "series": ["AlN with 12 Sc on cation sites, in a cell of 48 formula units, stress-free: the dopants' arrangement changes", "AlN with n Sc on cation sites, in a cell of 48 formula units, with the dopants confined to every second basal plane, stress-free: the number n changes", "AlN with 12 X on cation sites, in a cell of 48 formula units, with the dopants confined to every second basal plane, stress-free: the element X changes"], "method": "Plane-wave PAW DFT in our DFT code, with static nuclei, in a neutral periodic cell of 48 formula units, Al36Sc12N48. Structures were searched with the learned potential PET-MAD, which also proposed the steps, and relaxed on r²SCAN+rVV10's forces at the k-point (¼, ¼, ¼). Values in r²SCAN, PBEsol and LDA are each relaxed again in that functional, on its own lattice, and HSE06's are single points on the r²SCAN+rVV10 structures. Energies, gaps and charges are taken on four k-points that include Γ, after a search for lower electronic states, which also tries spin in the main method, and in the others if the gap is narrow. A gap is between the last filled and the first empty level there, a defect's included. The smooth cutoff is centred at 570 eV, or 510 eV in HSE06. The cell's size and c/a are free, and it keeps its hexagonal shape. Coordinations are Hoppe's effective ones, with their weighted bond lengths. The dopants' and vacancies' sites aren't searched again in the reversed state, so it can differ in energy. Uniform reversal is a climbing elastic band on which the columns of atoms along c are held in step. The atoms are otherwise free. A barrier is its top over the starting state. That top wasn't tested for a second unstable direction, so a lower way may lie beside it. The polarisation is half the charge that a reversal moves along c, by Berry phases. Those phases, and the images' and the reversed state's energies, are at (¼, ¼, ¼). The steepest slope is the field along c at which the band's own path would run downhill throughout. Nothing is relaxed in a field, so it only estimates the intrinsic coercive field. Real films switch by nuclei and moving walls, at lower fields. The free path holds no atoms, and its barrier depends on the cell's size. It was searched with PET-MAD, on which its way between the saddles rests. The other methods have only the saddle that is highest in the main one.", "known_errors": ["The checks against measurements give mean differences, for r²SCAN+rVV10 unless another method is named. Our marks were set beforehand. A value's is in brackets, and changes between compositions or stresses have to be within 50% of their size, with 80% going the right way.", "The polarisation, against the remanent one of AlScN, AlBN, AlYN, AlGdN, GaScN and ZnMgO films: 7% off on 15 values (mark 10%); the changes are 37% off; 6 of 6 go the right way. This met our marks.", "The steepest slope of a uniform reversal's energy against its polarisation, in stress-free cells, against alloy films' coercive fields: 4.0 times as large on 9 values (mark 50%). This missed our marks. In clamped AlScN it's 6 times. Films switch by nuclei and moving walls.", "That slope's relative changes, against those of coercive fields: the changes are 39% off; 12 of 14 go the right way. This met our marks.", "Barriers have no measured values. Other dopants weren't checked, nor the effects of vacancies.", "VASP's r²SCAN+rVV10 differs by 1% on 6 barriers (of 228 meV per formula unit on average).", "In undoped crystals, on 24 barriers (of 409 meV per formula unit on average), the differences from the RPA are 3% for r²SCAN+rVV10, 4% for r²SCAN, 8% for PBEsol, 4% for LDA and 2% for HSE06.", "The free path is searched twice, the second time harder, and the lower sound one is kept. ", "Our DFT code warns that the Berry phases' mesh is coarse, but 2×2×4 k-points changed 7 polarisations by 0.2% at most.", "Another quasi-random arrangement of the dopants changed 12 uniform barriers by 4% on average, and 19 meV per formula unit at most."], "starting_state": {"r²SCAN+rVV10": {"a_A": 3.213, "c_A": 5.046, "c_over_a": 1.571, "mean_u": 0.3873, "least_and_most_buckling_of_a_column_A": [0.37, 0.65], "volume_per_cation_site_A3": 22.55, "by_element": {"Al": {"coordination": 4.0, "bond_A": 1.909, "bader_charge_e": 2.49}, "Sc": {"coordination": 3.9, "bond_A": 2.045, "bader_charge_e": 1.87}, "N": {"coordination": 3.9, "bond_A": 1.933, "bader_charge_e": -2.34}}}, "gap_eV": {"r²SCAN+rVV10": 3.93, "HSE06": 4.86}}, "uniform_reversal": {"by the layered hexagonal structure": {"motion": "Each buckled layer flattens, and buckles the other way.", "barrier_meV_per_formula_unit": {"r²SCAN+rVV10": 135.3, "r²SCAN": 145.1, "PBEsol": 101.4, "LDA": 96.4, "HSE06": 130.7}, "polarisation_uC_per_cm2": {"r²SCAN+rVV10": 119.7, "r²SCAN": 119.8, "PBEsol": 118.3, "LDA": 119.6}, "steepest_slope_as_a_field_there_and_back_MV_per_cm": {"r²SCAN+rVV10": [20.4, 20.4], "r²SCAN": [21.8, 21.8], "PBEsol": [16.3, 16.2], "LDA": [16.1, 16.0]}, "reversed_state's_energy_meV_per_formula_unit": {"r²SCAN+rVV10": 0.0, "r²SCAN": 0.0, "PBEsol": -0.1, "LDA": -0.1}, "r²SCAN+rVV10": {"anions'_mean_travel_against_the_cations_A": 1.138, "effective_charge_of_an_anion_over_that_travel_e": -2.96, "images": {"charge_switched_uC_per_cm2": [0.0, 7.3, 17.5, 32.6, 54.3, 84.2, 121.8, 155.5, 185.2, 206.9, 221.9, 232.2, 239.5], "energy_meV_per_formula_unit": [0.0, 10.7, 38.9, 79.8, 118.6, 134.6, 129.7, 134.7, 118.6, 79.8, 39.0, 10.7, 0.0], "largest_force_left_eV_per_A": 0.06}}, "top": {"r²SCAN+rVV10": {"a_A": 3.375, "c_A": 4.348, "c_over_a": 1.288, "mean_u": 0.5305, "least_and_most_buckling_of_a_column_A": [-0.15, -0.09], "volume_per_cation_site_A3": 21.45, "by_element": {"Al": {"coordination": 4.3, "bond_A": 1.96, "bader_charge_e": 2.51}, "Sc": {"coordination": 4.6, "bond_A": 2.065, "bader_charge_e": 1.88}, "N": {"coordination": 4.3, "bond_A": 1.982, "bader_charge_e": -2.35}}}, "gap_eV": {"r²SCAN+rVV10": 2.81, "HSE06": 3.67}}}}, "lowest_free_path_found": {"search": "PET-MAD relaxed 10 paths, towards 1 reversed state. The one that was kept, by its r²SCAN+rVV10 top, began as the route by the layered hexagonal structure, taken by single columns. It has 17 high summits in PET-MAD, of which r²SCAN+rVV10 refined 1.", "barrier_meV_per_formula_unit": {"r²SCAN+rVV10": 77.6, "r²SCAN": 75.3, "PBEsol": 72.8, "LDA": 75.4, "HSE06": 73.5}, "r²SCAN+rVV10": {"barrier_eV_per_cell": 3.72, "barrier_over_the_lowest_uniform_one": 0.57, "columns_at_the_top": {"under a fifth of the way": 16, "on their way": 1, "over four fifths of the way": 7}}, "top": {"r²SCAN+rVV10": {"a_A": 3.235, "c_A": 5.037, "c_over_a": 1.557, "mean_u": 0.4547, "least_and_most_buckling_of_a_column_A": [-0.66, 0.65], "volume_per_cation_site_A3": 22.82, "by_element": {"Al": {"coordination": 3.9, "bond_A": 1.906, "bader_charge_e": 2.49}, "Sc": {"coordination": 3.9, "bond_A": 2.042, "bader_charge_e": 1.88}, "N": {"coordination": 3.8, "bond_A": 1.929, "bader_charge_e": -2.34}}}, "gap_eV": {"r²SCAN+rVV10": 3.4, "HSE06": 4.23}}}, "changes": {"from": "AlN with Sc on 25% of the cation sites, stress-free", "the barrier to uniform reversal by the layered hexagonal structure, in meV per formula unit": {"r²SCAN+rVV10": 17.9, "r²SCAN": 18.3, "PBEsol": 16.0, "LDA": 16.6, "HSE06": 15.4, "methods_agree_on_the_sign": "yes"}, "the barrier on the lowest free path found, in meV per formula unit": {"r²SCAN+rVV10": 2.4, "r²SCAN": 2.1, "PBEsol": 1.4, "LDA": 2.0, "HSE06": 1.2, "methods_agree_on_the_sign": "too close to tell"}, "the polarisation that reverses by the layered hexagonal structure, in μC/cm²": {"r²SCAN+rVV10": 2.8, "r²SCAN": 2.5, "PBEsol": 2.7, "LDA": 3.0, "methods_agree_on_the_sign": "yes"}}, "r²SCAN+rVV10_structure_at_the_top_by_the_layered_hexagonal_structure": {"cell_A": [[10.125, 0.0, 0.0], [0.0, 11.692, 0.0], [0.0, 0.0, 8.697]], "fractional_positions": {"Al": "0.9969 0.0090 0.9627; 0.1586 0.2465 0.9614; 0.9980 0.1678 0.2171; 0.1609 0.4106 0.2177; 0.9949 0.0057 0.4652; 0.1594 0.2496 0.4664; 0.9971 0.1673 0.7107; 0.1599 0.4128 0.7094; 0.9974 0.6633 0.2217; 0.1613 0.9241 0.2155; 0.9920 0.4946 0.4606; 0.9966 0.6630 0.7055; 0.1609 0.9231 0.7116; 0.3297 0.1741 0.2164; 0.5064 0.4175 0.2190; 0.5049 0.2514 0.4610; 0.3324 0.1747 0.7110; 0.5062 0.4155 0.7080; 0.3322 0.6659 0.2143; 0.5031 0.9188 0.2168; 0.3321 0.6655 0.7126; 0.5044 0.9194 0.7107; 0.8358 0.2491 0.9621; 0.6716 0.1682 0.2223; 0.8302 0.4112 0.2179; 0.6726 0.0026 0.4610; 0.8348 0.2495 0.4657; 0.6694 0.1674 0.7053; 0.8316 0.4129 0.7092; 0.6715 0.4942 0.9625; 0.6716 0.6599 0.2163; 0.8375 0.9185 0.2226; 0.6746 0.4956 0.4651; 0.8332 0.7483 0.4610; 0.6726 0.6614 0.7106; 0.8358 0.9173 0.7052", "Sc": "0.9939 0.4935 0.9686; 0.1621 0.7562 0.9658; 0.1604 0.7531 0.4653; 0.3305 0.0061 0.9657; 0.5048 0.2520 0.9687; 0.3340 0.0089 0.4661; 0.3318 0.4930 0.9661; 0.5048 0.7451 0.9657; 0.3316 0.4918 0.4659; 0.5081 0.7488 0.4656; 0.6750 0.0035 0.9676; 0.8354 0.7518 0.9679", "N": "0.9984 0.0051 0.2345; 0.1619 0.2477 0.2350; 0.9965 0.1674 0.4814; 0.1494 0.4099 0.4786; 0.9957 0.0036 0.7262; 0.1624 0.2486 0.7254; 0.9969 0.1694 0.9787; 0.1609 0.4017 0.9833; 0.9958 0.4960 0.2344; 0.1659 0.7541 0.2276; 0.9883 0.6574 0.4734; 0.1541 0.9282 0.4817; 0.9961 0.4985 0.7221; 0.1624 0.7517 0.7243; 0.9999 0.6629 0.9886; 0.1525 0.9303 0.9803; 0.3330 0.0044 0.2276; 0.5018 0.2501 0.2350; 0.3327 0.1861 0.4796; 0.5159 0.4121 0.4775; 0.3344 0.0043 0.7244; 0.5038 0.2499 0.7216; 0.3214 0.1787 0.9819; 0.5131 0.4224 0.9842; 0.3314 0.4966 0.2278; 0.5029 0.7474 0.2271; 0.3326 0.6652 0.4816; 0.5127 0.9244 0.4782; 0.3322 0.4947 0.7244; 0.5039 0.7491 0.7248; 0.3302 0.6651 0.9801; 0.5026 0.9178 0.9840; 0.6701 0.0013 0.2359; 0.8356 0.2492 0.2354; 0.6697 0.1672 0.4749; 0.8327 0.4113 0.4794; 0.6713 0.0018 0.7202; 0.8329 0.2490 0.7248; 0.6805 0.1730 0.9866; 0.8217 0.4057 0.9813; 0.6706 0.4973 0.2343; 0.8326 0.7508 0.2361; 0.6809 0.6566 0.4797; 0.8352 0.9162 0.4748; 0.6696 0.4973 0.7261; 0.8351 0.7511 0.7201; 0.6735 0.6505 0.9819; 0.8480 0.9234 0.9868"}}, "run_times": ["one route's r²SCAN+rVV10 relaxations and elastic bands in our DFT code, with starts and steps from PET-MAD (96 atoms): 439 s on 8 vCPUs (AMD EPYC).", "a search for paths with PET-MAD, and its r²SCAN+rVV10 saddles in our DFT code, 2 runs (96 atoms): 5,235 to 7,830 s each on 8 vCPUs (AMD EPYC, Intel Xeon).", "r²SCAN+rVV10 single points in our DFT code, with a search for lower electronic states and Bader charges (96 atoms): 1,434 s on 8 vCPUs (Intel Xeon).", "the phases, bands and saddle relaxed again in r²SCAN, in our DFT code, with steps from PET-MAD (96 atoms): 473 s on 8 vCPUs (Intel Xeon).", "r²SCAN single points in our DFT code, with a search for lower electronic states (96 atoms): 1,176 s on 8 vCPUs (Intel Xeon).", "the phases, bands and saddle relaxed again in PBEsol, in our DFT code, with steps from PET-MAD (96 atoms): 700 s on 8 vCPUs (Intel Xeon).", "PBEsol single points in our DFT code, with a search for lower electronic states (96 atoms): 82 s on 8 vCPUs (Intel Xeon).", "the phases, bands and saddle relaxed again in LDA, in our DFT code, with steps from PET-MAD (96 atoms): 912 s on 8 vCPUs (Intel Xeon).", "LDA single points in our DFT code, with a search for lower electronic states (96 atoms): 93 s on 8 vCPUs (Intel Xeon).", "HSE06 single points in our DFT code, with a search for lower electronic states (96 atoms): 1,440 s on 16 vCPUs (AMD EPYC 9755).", "r²SCAN+rVV10 single points in our DFT code, with a search for lower electronic states and Berry phases (96 atoms): 355 s on 8 vCPUs (AMD EPYC).", "r²SCAN single points in our DFT code, with a search for lower electronic states and Berry phases (96 atoms): 1,102 s on 8 vCPUs (Intel Xeon).", "PBEsol single points in our DFT code, with a search for lower electronic states and Berry phases (96 atoms): 149 s on 8 vCPUs (Intel Xeon).", "LDA single points in our DFT code, with a search for lower electronic states and Berry phases (96 atoms): 273 s on 8 vCPUs (Intel Xeon)."]}